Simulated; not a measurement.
{"formula": "C13H18N4O3", "space_group": "C2/c", "property": "orbital make-up of the electronic states", "method": {"name": "r²SCAN+rVV10, with Löwdin's projections of the states", "program": "our DFT code", "known_error": "In our tests on 61 crystals, our DFT code and VASP agreed within 0.05 eV on a centre and 1 point on a share nine times in ten, but another choice of orbitals often changes a share by 10 to 60% of itself, and typically moves a centre by 0.1 eV, or by 0.3 for an early metal's d and 0.7 for a metal's p."}, "notes": ["Our DFT code projects the states on free atoms' orbitals, made orthogonal by Löwdin's method, and our own script averages over energy, so counts and shares are approximate.", "A shell's centre is the mean energy of the middle 80% of its filled states, over all its element's atoms, and its marks are the means around their 10% and 90% points. Its count includes its share of the bonds, so a formally empty shell has one too.", "What a shell has below the lowest energy that is counted, as in the 2s bands of N, O and F, is left out, so its count can be short.", "Energies are from the valence-band top, and states are counted down to −12 eV. A shell may have gaps between its marks, so its centre is a mean and needn't be a level. Weight in a distant band can pull a mark far out, and the centre too.", "The shares of the highest filled and the lowest empty state are means over any states that are degenerate with them. Those within 0.3 eV can differ, since a flatter band nearby can outweigh that state.", "The rest of the states lies in shells that aren't named, such as most elements' outer s, or in no orbital, as between the atoms.", "The remaining notes are on the crystal's structure and ground state.", "In a crystal of molecules, the gap in r²SCAN+rVV10 was typically 35 to 45% narrower than by G₀W₀ in our tests."], "values": {"filled_shells": {"C 2p": {"electrons_per_atom": 2.7, "centre_eV": -5.0, "lower_mark_eV": -9.4, "upper_mark_eV": -1.2}, "H 1s": {"electrons_per_atom": 0.6, "centre_eV": -5.92, "lower_mark_eV": -9.6, "upper_mark_eV": -2.9}, "O 2p": {"electrons_per_atom": 5.0, "centre_eV": -3.24, "lower_mark_eV": -7.3, "upper_mark_eV": -1.0}, "N 2p": {"electrons_per_atom": 3.6, "centre_eV": -4.22, "lower_mark_eV": -9.4, "upper_mark_eV": -0.5}}, "shares_within_0.3_eV_of_the_valence_band_top_percent": {"N 2p": 77, "C 2p": 15, "H 1s": 3, "O 2p": 2, "the rest": 3}, "shares_within_0.3_eV_of_the_conduction_band_bottom_percent": {"C 2p": 67, "N 2p": 25, "H 1s": 1, "the rest": 7}, "shares_of_the_highest_filled_state_percent": {"N 2p": 79, "C 2p": 14, "H 1s": 3, "the rest": 3}, "shares_of_the_lowest_empty_state_percent": {"C 2p": 66, "N 2p": 25, "H 1s": 2, "the rest": 7}}, "structure": {"cell": {"a": 16.218, "b": 6.914, "c": 11.76, "beta": 93.75}, "sites": [["C", "4e", 0, 0.0869, 0.25], ["C", "8f", 0.0859, 0.0686, 0.4298], ["C", "8f", 0.1589, 0.4166, 0.6306], ["C", "8f", 0.1761, 0.079, 0.4061], ["C", "8f", 0.2022, 0.1647, 0.3073], ["C", "8f", 0.2143, 0.333, 0.7113], ["C", "8f", 0.2363, 0.0012, 0.9813], ["H", "8f", 0.0372, 0.1658, 0.8329], ["H", "8f", 0.0413, 0.466, 0.3361], ["H", "8f", 0.0618, 0.2126, 0.4468], ["H", "8f", 0.079, 0.0179, 1.0063], ["H", "8f", 0.1018, 0.4407, 0.9311], ["H", "8f", 0.0929, 0.4175, 0.6416], ["H", "8f", 0.1571, 0.2288, 0.2462], ["H", "8f", 0.1914, 0.2688, 0.787], ["H", "8f", 0.2187, 0.0703, 0.0592], ["O", "4e", 0, 0.2683, 0.25], ["O", "8f", 0.0559, 0.4122, 0.874], ["N", "8f", 0.0356, 0.0177, 0.8371], ["N", "8f", 0.183, 0.5, 0.0358]], "relaxed_in": "r²SCAN+rVV10", "starting_structure": "a measured one from the Crystallography Open Database"}, "ground_state": {"method": "r²SCAN+rVV10", "program": "our DFT code", "energy_above_hull_meV_per_atom": 150, "magnetic_order": "none"}, "notes_on_the_results": {"notes": ["The remaining notes are on the crystal's structure and ground state.", "Its volume ends 8% smaller than in the measured structure from which it began. The calculation leaves out thermal and zero-point expansion."]}, "run_times": {"this_property": ["Our DFT code, r²SCAN+rVV10 single point with density of states (76 atoms, 48 k-points, 405-point k-mesh for the density of states): 87 s on 16 vCPUs (AMD EPYC)."]}}